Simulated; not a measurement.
{"subject": "InGaZnO₄ with Ge on 11.1% of the Ga sites (1.4×10²¹ cm⁻³)", "series": ["Dopants on 11.1% of the Ga sites of InGaZnO₄ (1.4×10²¹ cm⁻³)", "Ge on Ga in InGaZnO₄"], "host": {"name": "InGaZnO₄", "space_group": "R3m", "conventional_vectors_ang": {"a": [-1.655, 2.867, 0.0], "b": [3.311, 0.0, 0.0], "c": [0.0, 0.0, -25.765]}, "about": "Its lattice was relaxed beforehand in our DFT code, with r²SCAN. It's a crystal with its Ga and Zn in separate layers. Real IGZO has those mixed, and in transistors is mostly amorphous.", "conduction_edge_at": "Γ", "valence_edge_at": "0.33 of the way from Γ to Z"}, "cell": {"about": "One neutral dopant in a periodic cell with the undoped lattice, so the dopants form an ordered array, all of them substitutional, with no pairs, clusters or compensating defects. It doesn't show whether so much can be dissolved, or how much of it would be active in a real sample. In particular, one neutral dopant can't form a negative DX centre by taking another's electron.", "formula": "Zn9In9Ga8O36Ge", "nearest_dopants_apart_ang": 9.9, "vectors_ang": [[-4.966, 8.601, 0.0], [9.932, 0.0, 0.0], [4.966, -0.956, -8.588]]}, "structure": {"method": "r²SCAN in VASP 6.6.1 (our patched build), on a k-mesh of 3×3×3, through Γ, with our own optimiser. PBEsol first relaxed 6 starts with no symmetry in a cell of 63 atoms: the dopant on its site, with its neighbours moved out or in, with a bond broken in either of two ways, and shaken. r²SCAN then relaxed the lowest few there, each with the symmetry that it nearly had, and the best once more with no symmetry and a bond stretched. A form with less symmetry is taken only if it's lower by about 0.03 eV. In r²SCAN, a dopant whose valence differs from the replaced atom's began with a moment, and unless one is given lost it, or was lower without it. A hybrid's own relaxation, which wasn't run, might trap a carrier that this leaves free.", "site": "Ga site, beside 5 O", "point_group": "m", "dopant's_move_ang": 0.01, "bonds_ang": ["O 1.835", "O 1.835", "O 1.835", "O 1.888", "O 1.909"], "the_replaced_atom's_bonds_ang": ["O 1.911", "O 1.911", "O 1.911", "O 1.954", "O 1.971"], "atoms_near_the_dopant_ang": ["Ge 0.000 0.000 0.000", "O -1.589 0.919 -0.018", "O 1.589 0.919 -0.018", "O 0.000 -1.835 -0.020", "O 0.000 -0.001 1.888", "O 0.000 0.000 -1.909", "Zn -1.665 0.966 -2.562", "Zn 1.665 0.966 -2.562", "Zn 0.000 -1.923 -2.571", "Ga 3.317 -0.012 -0.006", "Ga -3.317 -0.012 -0.006", "Ga 1.668 -2.867 -0.004", "Ga -1.668 -2.867 -0.004", "Ga -1.649 2.882 -0.001", "Ga 1.649 2.882 -0.001", "In -1.663 0.961 3.038", "In 1.663 0.961 3.038", "In 0.000 -1.922 3.047", "O 3.294 0.007 1.934", "O -3.294 0.007 1.934", "O 1.639 -2.858 1.939", "O -1.639 -2.858 1.939", "O -1.656 2.853 1.941", "O 1.656 2.853 1.941", "O 0.000 3.829 -0.024", "O 3.315 -1.915 -0.027", "O -3.315 -1.915 -0.027", "O -1.656 2.854 -1.962", "O 1.656 2.854 -1.962", "O 1.642 -2.858 -1.969", "O -1.642 -2.858 -1.969", "O 3.297 0.008 -1.967", "O -3.297 0.008 -1.967"], "notes": ["This cell's shape keeps only a mirror of the crystal's symmetry."]}, "lattice_strain": {"method": "r²SCAN in VASP 6.6.1 (our patched build): the doped cell's stress, less the undoped cell's and corrected for the plane waves' cutoff and the forces left on its atoms, over the host's stiffness. This is the strain that would free the cell, to first order, averaged over the dopant's orientations. It includes the free carriers' own effect. The bands below are at the undoped lattice, and the gap's further change is the undoped host's under this strain, in r²SCAN.", "known_error": "Against measured lattices, for 17 dopants in Si, Ge, diamond, GaAs, GaSb and two oxides, the median error in the strain over the dopants' density was 0.25 Å³, or 9%, with every sign right, which passed our check. In those oxides, Nb's in SrTiO₃ was 1% too large, and Sn's in In₂O₃ 37% too small. It has no layered host.", "mean_linear_strain_percent": 0.167, "by_axis_percent": {"across c": 0.26, "along c": -0.019}, "linear_strain_over_the_dopants'_density_ang3": 1.22, "gap's_further_change_eV": -0.015}, "bands": {"method": "Each method is a self-consistent run in VASP 6.6.1 (our patched build) on the structure above, with a Gaussian smearing of 0.08 eV and no spin–orbit coupling. Our own script unfolds its orbitals by projecting them on the host's Bloch states. A doped cell's band edge is where most of the weight of the host's edge state has gone, so the dopant's own states may lie in the gap beyond it. Where the dopant splits degenerate states, an edge or valley is the mean of those that fold onto one k-point of the cell. Changes are from the same cell with no dopant, and an edge's own shift is against the mean potential at the cores of the host's atoms beyond the dopant's neighbours. A share on an atom is that of the weight within all the atoms' spheres. Carriers count as free where over half of their orbital (or 35%, if that gives a whole number of them) lies on the host's few states nearest the edge, or nearly all on its nearest dozen, and the edge itself holds some. Two filled orbitals that share one such state evenly count as one. The plane waves reach 430 eV, with the PAW files Ga_d_GW, Ge_d_GW, In_d_GW, O_GW and Zn_GW. The undoped host's Fermi surface for that many carriers comes from fine k-meshes of its primitive cell, in the same method, at 0 K, and gives the rigid bands' values. The unfolded band's shift and slope at one pair of k-points then give the values with the dopant, and those with the same carriers in a uniform background in its place. Those points lie away from the array's Bragg planes, on HSE06's surface for the nearest of 0.5, 1, 2 or 3 carriers in the cell. An ordered array also slows an orbital just by mixing in the host's states that it folds nearby, as a random alloy wouldn't. So the slope is divided by that which the same mixture of up to 14 of the nearest would have in the rigid bands. The Fermi level and the edges keep the array's repulsion between those states, except among nearly level ones, whose mean is taken. The optical mass is ne²/ε₀ωp², with ωp unscreened, so a measured plasma edge lies lower by about √ε∞. It has no enhancement by phonons. None of these functionals has the carriers' dynamical screening, which narrows a real doped crystal's gap, and only the hybrid has part of their exchange. The absorption edge is the lowest vertical transition that the carriers don't block, whether or not it's allowed, with no excitons or band tails. The band that holds no carriers is taken to shift as its edge does. The array folds host states near the conduction edge onto each other, and the dopant's self-consistent potential mixes them. The scattering potential is the root-mean-square matrix element between those that first become nearly level, about 1.51 eV from the edge and 0.73 Å⁻¹ apart, times the cell's volume. Where a second band is nearly level at the same wavevector, the mean includes the element with it too, which may be zero by symmetry. In the Born approximation the rate of scattering between them goes as its square. It isn't a mobility, and says nothing of scattering between other states. It's left out where the dopant mixes them strongly with further levels.", "known_error": "The masses missed our check against measured plasma energies: for 10 pairs of host and dopant, HSE06's median error was 32%, and the meta-GGAs' 19 to 34%. In HSE06, Mo in In₂O₃ got no mass, and counts as a miss. P in Ge was within 1%, Sn in In₂O₃ about 10% too light, C in GaAs 45% too heavy, and Nb in SrTiO₃ 65% too light. Two labs' masses for Al in ZnO themselves differ by a factor of 1.8. The rise of the absorption edge, or of the Fermi level over the valence edge, missed our check: for 10 donors in oxides and GaN, HSE06's was always above the measured one, by a median of 0.24 eV, or 82%, and the meta-GGAs' by 0.23 to 0.29 eV. It had the right order in 39 of the 41 pairs of one lab's samples that differ by over 0.05 eV. The gap's narrowing by carriers missed our check: for Si in β-Ga₂O₃ and Zn in GaAs, HSE06 gave only about 12% of that inferred from measurements, and the meta-GGAs about 5%. In our tests on F in ZnO and Al in Si, a cutoff of 620 eV with finer grids moved the meta-GGAs' change of gap, Fermi level and mass by at most 1%. For Al in 54 atoms of Si, a finer k-mesh moved HSE06's by 3%, 1% and under 1%. The array's shape matters. For 147 dopants in two shapes of cell, scaled to one concentration, r²SCAN's change of gap differed by a median of 0.012 eV (28% of it), and for one in ten by over 0.04 eV, or more than its own size. Between two shapes of cell, for 120 donors and acceptors in r²SCAN, the dopant's effect on the Fermi level differed by a median of 0.006 eV (2% of its depth), and for one in ten by over 0.04 eV (9%). Its effect on the mass differed by under 4% of the mass for nine in ten.", "HSE06, a screened hybrid": {"k_mesh": "2×2×2, shifted off Γ", "spin": "It was run without spin.", "outcome": "Each dopant gives 1 free electron to the host's conduction band, or 1.4×10²¹ cm⁻³.", "undoped_gap_eV": 2.995, "gap_change_eV": -0.211, "conduction_edge": {"shift_eV": -0.275, "weight_kept_percent": 99, "on_the_dopant_percent": 3.7}, "valence_edge": {"shift_eV": -0.064, "weight_kept_percent": 97, "on_the_dopant_percent": 0.1}, "free_electrons": {"with_the_dopant": {"fermi_level_above_the_conduction_edge_eV": 1.373, "fermi_level_above_the_valence_edge_eV": 4.156, "absorption_edge's_rise_eV": 1.17, "optical_mass_in_electron_masses": 0.439, "unscreened_plasma_energy_eV": 2.07}, "undoped_in_a_uniform_background": {"gap_change_eV": -0.13, "fermi_level_above_the_conduction_edge_eV": 1.374, "absorption_edge's_rise_eV": 1.253, "optical_mass_in_electron_masses": 0.441, "unscreened_plasma_energy_eV": 2.06}, "undoped_with_rigid_bands": {"fermi_level_above_the_conduction_edge_eV": 1.329, "absorption_edge's_rise_eV": 1.338, "optical_mass_in_electron_masses": 0.453, "optical_mass_by_axis": {"across c": 0.424, "along c": 0.526}, "unscreened_plasma_energy_eV": 2.04, "states_at_the_fermi_level_per_eV_cm3": 2e+21}}, "band_at_the_fermi_surface": {"slope_over_the_undoped_band's": 1.03, "with_only_the_seven_nearest_put_down_to_the_array": 1.03, "with_the_array's_own_slowing": 1.02, "weight_kept_percent": 98, "on_the_dopant_percent": 3.9, "mostly_in_its_shell": "s", "on_the_replaced_atom_when_undoped_percent": 1.8}, "scattering_potential_for_electrons_eV_ang3": 59.0}, "r²SCAN, a meta-GGA": {"k_mesh": "5×5×5, through Γ", "spin": "It was run without spin.", "outcome": "Each dopant gives 1 free electron to the host's conduction band, or 1.4×10²¹ cm⁻³.", "undoped_gap_eV": 1.749, "gap_change_eV": -0.08, "conduction_edge": {"shift_eV": -0.142, "weight_kept_percent": 98, "on_the_dopant_percent": 3.4}, "valence_edge": {"shift_eV": -0.061, "weight_kept_percent": 98, "on_the_dopant_percent": 0.1}, "free_electrons": {"with_the_dopant": {"fermi_level_above_the_conduction_edge_eV": 1.341, "fermi_level_above_the_valence_edge_eV": 3.01, "absorption_edge's_rise_eV": 1.269, "optical_mass_in_electron_masses": 0.462, "unscreened_plasma_energy_eV": 2.02}, "undoped_in_a_uniform_background": {"gap_change_eV": -0.002, "fermi_level_above_the_conduction_edge_eV": 1.344, "absorption_edge's_rise_eV": 1.351, "optical_mass_in_electron_masses": 0.463, "unscreened_plasma_energy_eV": 2.01}, "undoped_with_rigid_bands": {"fermi_level_above_the_conduction_edge_eV": 1.338, "absorption_edge's_rise_eV": 1.346, "optical_mass_in_electron_masses": 0.464, "optical_mass_by_axis": {"across c": 0.444, "along c": 0.512}, "unscreened_plasma_energy_eV": 2.01, "states_at_the_fermi_level_per_eV_cm3": 2.1e+21}}, "band_at_the_fermi_surface": {"slope_over_the_undoped_band's": 1.01, "with_only_the_seven_nearest_put_down_to_the_array": 1.0, "with_the_array's_own_slowing": 0.99, "weight_kept_percent": 97, "on_the_dopant_percent": 3.7, "mostly_in_its_shell": "s", "on_the_replaced_atom_when_undoped_percent": 1.8}, "scattering_potential_for_electrons_eV_ang3": 53.0}, "TASK, a meta-GGA made for band gaps": {"k_mesh": "5×5×5, through Γ", "spin": "It was run without spin.", "outcome": "Each dopant gives 1 free electron to the host's conduction band, or 1.4×10²¹ cm⁻³.", "undoped_gap_eV": 2.672, "gap_change_eV": -0.126, "conduction_edge": {"shift_eV": -0.192, "weight_kept_percent": 98, "on_the_dopant_percent": 4.2}, "valence_edge": {"shift_eV": -0.066, "weight_kept_percent": 98, "on_the_dopant_percent": 0.1}, "free_electrons": {"with_the_dopant": {"fermi_level_above_the_conduction_edge_eV": 1.252, "fermi_level_above_the_valence_edge_eV": 3.798, "absorption_edge's_rise_eV": 1.138, "optical_mass_in_electron_masses": 0.468, "unscreened_plasma_energy_eV": 2.0}, "undoped_in_a_uniform_background": {"gap_change_eV": -0.034, "fermi_level_above_the_conduction_edge_eV": 1.262, "absorption_edge's_rise_eV": 1.239, "optical_mass_in_electron_masses": 0.47, "unscreened_plasma_energy_eV": 2.0}, "undoped_with_rigid_bands": {"fermi_level_above_the_conduction_edge_eV": 1.249, "absorption_edge's_rise_eV": 1.26, "optical_mass_in_electron_masses": 0.474, "optical_mass_by_axis": {"across c": 0.443, "along c": 0.549}, "unscreened_plasma_energy_eV": 1.99, "states_at_the_fermi_level_per_eV_cm3": 2.1e+21}}, "band_at_the_fermi_surface": {"slope_over_the_undoped_band's": 1.01, "with_only_the_seven_nearest_put_down_to_the_array": 1.01, "with_the_array's_own_slowing": 0.99, "weight_kept_percent": 96, "on_the_dopant_percent": 5.0, "mostly_in_its_shell": "s", "on_the_replaced_atom_when_undoped_percent": 2.1}, "scattering_potential_for_electrons_eV_ang3": 67.0}, "LAK, a meta-GGA made for gaps and bonding": {"k_mesh": "5×5×5, through Γ", "spin": "It was run without spin.", "outcome": "Each dopant gives 1 free electron to the host's conduction band, or 1.4×10²¹ cm⁻³.", "undoped_gap_eV": 1.981, "gap_change_eV": -0.066, "conduction_edge": {"shift_eV": -0.129, "weight_kept_percent": 99, "on_the_dopant_percent": 3.5}, "valence_edge": {"shift_eV": -0.063, "weight_kept_percent": 98, "on_the_dopant_percent": 0.1}, "free_electrons": {"with_the_dopant": {"fermi_level_above_the_conduction_edge_eV": 1.31, "fermi_level_above_the_valence_edge_eV": 3.226, "absorption_edge's_rise_eV": 1.253, "optical_mass_in_electron_masses": 0.461, "unscreened_plasma_energy_eV": 2.02}, "undoped_in_a_uniform_background": {"gap_change_eV": 0.017, "fermi_level_above_the_conduction_edge_eV": 1.312, "absorption_edge's_rise_eV": 1.337, "optical_mass_in_electron_masses": 0.463, "unscreened_plasma_energy_eV": 2.02}, "undoped_with_rigid_bands": {"fermi_level_above_the_conduction_edge_eV": 1.309, "absorption_edge's_rise_eV": 1.317, "optical_mass_in_electron_masses": 0.464, "optical_mass_by_axis": {"across c": 0.443, "along c": 0.511}, "unscreened_plasma_energy_eV": 2.01, "states_at_the_fermi_level_per_eV_cm3": 2.1e+21}}, "band_at_the_fermi_surface": {"slope_over_the_undoped_band's": 1.01, "with_only_the_seven_nearest_put_down_to_the_array": 1.0, "with_the_array's_own_slowing": 0.99, "weight_kept_percent": 97, "on_the_dopant_percent": 3.8, "mostly_in_its_shell": "s", "on_the_replaced_atom_when_undoped_percent": 1.9}, "scattering_potential_for_electrons_eV_ang3": 52.0}, "agreement": "The methods agree on the number of free carriers. At the undoped lattice the gap narrows in HSE06, r²SCAN, TASK and LAK. Against the rigid bands', the optical mass changes by no more than 8% in HSE06, r²SCAN, TASK and LAK."}, "run_times": ["PBEsol relaxation of a doped cell in VASP, 6 runs (63 atoms): 187 to 1,026 s each on 8 vCPUs (AMD EPYC).", "r²SCAN relaxation of a doped cell in VASP, 3 runs (63 atoms): 1,679 to 3,682 s each on 32 vCPUs (AMD EPYC, Intel Xeon).", "r²SCAN bands of the doped cell in VASP (63 atoms): 2,730 s on 32 vCPUs (AMD EPYC).", "r²SCAN stress of the doped cell in VASP (63 atoms): 2,209 s on 32 vCPUs (Intel Xeon).", "r²SCAN stress of the undoped cell in VASP (63 atoms): 3,792 s on 32 vCPUs (AMD EPYC).", "r²SCAN bands of the undoped cell in VASP (63 atoms): 2,263 s on 32 vCPUs (AMD EPYC).", "r²SCAN bands of the undoped cell with carriers in a uniform background in VASP (63 atoms): 2,370 s on 32 vCPUs (AMD EPYC).", "TASK bands of the doped cell in VASP (63 atoms): 21,405 s on 32 vCPUs (AMD EPYC).", "TASK bands of the undoped cell in VASP (63 atoms): 4,301 s on 32 vCPUs (AMD EPYC).", "TASK bands of the undoped cell with carriers in a uniform background in VASP (63 atoms): 6,111 s on 32 vCPUs (AMD EPYC).", "LAK bands of the doped cell in VASP (63 atoms): 2,927 s on 32 vCPUs (AMD EPYC).", "LAK bands of the undoped cell in VASP (63 atoms): 1,437 s on 32 vCPUs (Intel Xeon).", "LAK bands of the undoped cell with carriers in a uniform background in VASP (63 atoms): 2,678 s on 32 vCPUs (AMD EPYC).", "HSE06 bands of the doped cell in VASP (63 atoms): 9,080 s on 32 vCPUs (AMD EPYC).", "HSE06 bands of the undoped cell in VASP (63 atoms): 5,249 s on 32 vCPUs (AMD EPYC).", "HSE06 bands of the undoped cell with carriers in a uniform background in VASP (63 atoms): 11,354 s on 32 vCPUs (Intel Xeon)."]}